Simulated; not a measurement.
{"formula": "SrPt6P2", "space_group": "Pa-3", "property": "plasma frequency and Fermi velocity", "method": {"name": "r²SCAN", "program": "The DFT code and BoltzTraP2 26.3.1", "known_error": "In our tests on 28 metals, its plasma frequencies missed the measured ones by 13% in the median and were mostly too high, most of all in the magnets Fe and FeSn, at 1.7 and 2.6 times the measured."}, "notes": ["BoltzTraP2 interpolated the bands from 352 irreducible k-points. The sums over the Fermi surface are at 300 K, without spin–orbit coupling. The plasma frequency is Drude's, unscreened. All electrons are taken to have one mean free path λ, which isn't calculated. Correlations that make electrons heavier are left out."], "structure": {"cell": {"a": 8.516}, "sites": [["Sr", "4a", 0, 0, 0], ["Pt", "24d", 0.0772, 0.158, 0.6562], ["P", "8c", 0.305, 0.305, 0.305]], "relaxed_in": "r²SCAN", "starting_structure": "a measured one from the Crystallography Open Database"}, "values": {"plasma_frequency_eV": 1.89, "rms_fermi_velocity_1e5_m_per_s": 2.51, "resistivity_times_mean_free_path_1e-16_ohm_m2": 36.8}, "ground_state": {"method": "r²SCAN", "program": "dft", "energy_above_hull_meV_per_atom": 0, "magnetic_order": "none"}, "notes_on_the_results": {"notes": ["On their own k-mesh, these sums have 0.37 states per eV and atom at the Fermi level."]}, "run_times": {"this_property": ["r²SCAN single point with band energies, 9 runs (36 atoms, 5×5×5 k-mesh): from 17 s (bands at 15 k-points) to 3.6 min (bands at 352 k-points) on 16 vCPUs (AMD EPYC), summing to 19 min.", "BoltzTraP2, band interpolation and Boltzmann transport, 5 runs (36 atoms): from 3 s (8 bands, 15 irreducible k-points) to 4 s (10 bands, 352 irreducible k-points) on 4 vCPUs (AMD EPYC), summing to 16 s.", "Together these used 5.0 vCPU-hours."]}}